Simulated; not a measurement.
{"formula": "Bi4V2O11", "space_group": "C2", "property": "relaxed structure and formation energy", "method": {"name": "r²SCAN", "program": "dft", "known_error": "On oxides and halides in our tests, it missed measured formation enthalpies by 0.07 eV per atom and volumes by 1% on average. Its competing phases and elements may have used any of our builds. Put on one zero, their energies agreed within 0.13 meV per atom in nine of ten, but about one magnetic run in fifty ended in another state."}, "notes": ["The values with spin–orbit coupling rest on a further run, with no atom moved. All the others leave it out. In our tests on four compounds of Pb, formation energies lay 0.12 eV per atom below measured enthalpies on average without the coupling, and 0.03 below with it.", "The hull is built from a list of measured and predicted phases of these elements, in the same method. Most of those were relaxed by a learned potential and then loosely by DFT, which in a few left the potential's cell as it was.", "In our tests the cohesive energies of 22 transition metals missed by 0.4 eV per atom on average, and a compound carries its elements' errors in proportion.", "Without spin–orbit coupling, which lowers free atoms of Tl, Pb, Bi and Po, the cohesive energy is too high.", "A label such as Bi1 counts that element's sites, in the structure's order.", "The formation energy is relative to rhombohedral Bi, bcc V and O₂ molecules.", "The gap in r²SCAN is typically 20 to 30% too narrow, by our tests."], "caution": "Some of these results are doubtful; see the notes after them.", "values": {"formation_energy_eV_per_atom": -1.854, "energy_above_hull_meV_per_atom": 33, "cohesive_energy_eV_per_atom": 4.78, "band_gap_eV": 1.82, "gap_is_direct": false, "least_direct_gap_eV": 1.86, "density_g_per_cm3": 7.88, "volume_Å3_per_atom": 13.81, "magnetic_order": "none", "formation_energy_with_spin_orbit_eV_per_atom": -1.741, "band_gap_with_spin_orbit_eV": 1.84, "least_direct_gap_with_spin_orbit_eV": 1.9, "dimensions_of_bonding": 3, "is_polar": true, "nearest_neighbours_Å": {"V–O": 1.69, "Bi–O": 2.17}, "neighbours": {"Bi1": "9 O (5 at 2.23 to 2.50 and 4 at 2.98 to 3.09 Å) [1 more O at 3.42 Å]", "Bi2": "7 O (6 at 2.22 to 2.51 and 1 at 2.85 Å) [1 more O at 3.26 Å]", "Bi3": "7 O (3 at 2.17 to 2.30 and 4 at 2.60 to 2.93 Å) [2 more O at 3.26 to 3.28 Å]", "Bi4": "7 O at 2.24 to 2.83 Å [2 more O at 3.37 to 3.39 Å]", "V1": "6 O (4 at 1.77 and 2 at 2.23 Å) [VO₆ octahedron, uneven bonds, angles 72 to 103°]", "V2": "4 O (2 at 1.70 and 2 at 1.73 Å) [VO₄ tetrahedron, angles 104 to 120°]", "V3": "5 O (4 at 1.69 to 1.89 and 1 at 2.25 Å) [distorted VO₅ trigonal bipyramid]", "O1": "2 V at 1.77 and 1.89 Å (157° apart) and 1 Bi at 2.98 Å", "O2": "2 V at 1.70 and 2.25 Å (168° apart) and 1 Bi at 2.98 Å", "O3": "2 V at 1.69 and 2.23 Å (156° apart) and 1 Bi at 2.66 Å", "O4": "1 V at 1.71 Å and 2 Bi at 2.38 and 2.50 Å", "O5 and O6": "1 V at 1.73 to 1.77 Å and 2 Bi (1 at 2.28 to 2.30 and 1 at 2.60 to 2.83 Å)", "O7": "1 V at 1.69 Å and 3 Bi (1 at 2.67, 1 at 2.85 and 1 at 2.93 Å)", "O8 and O10": "4 Bi at 2.17 to 2.63 Å", "O9 and O11": "4 Bi at 2.22 to 2.51 Å"}, "shortest_distances_of_other_pairs_Å": {"Bi–Bi": 3.55, "Bi–V": 3.56, "V–V": 3.59}, "lowest_mixture_of_other_formulas": [{"formula": "BiVO4", "space_group": "I4_1/a", "share_of_atoms": 0.642, "formation_energy_eV_per_atom": -2.116, "structure_is_from": "the Materials Project"}, {"formula": "Bi24V2O41", "space_group": "P222", "share_of_atoms": 0.358, "formation_energy_eV_per_atom": -1.446, "structure_is_from": "the Materials Project"}], "energy_above_that_mixture_meV_per_atom": 23}, "structure": {"cell": {"a": 15.272, "b": 5.555, "c": 11.066, "beta": 90.24}, "sites": [["Bi", "4c", 0.1644, -0.0032, 0.2597], ["Bi", "4c", 0.163, 0.5475, 0.5011], ["Bi", "4c", 0.1675, 0.5839, 0.9893], ["Bi", "4c", 0.1767, 0, 0.7467], ["V", "2a", 0, 0.0407, 0], ["V", "2b", 0, 0.0709, 0.5], ["V", "4c", 0.0067, 0.5108, 0.2226], ["O", "4c", 0.0221, 0.2396, 0.1213], ["O", "4c", 0.0088, 0.2334, 0.3708], ["O", "4c", 0.0268, 0.7161, 0.1131], ["O", "4c", 0.0862, 0.6176, 0.3172], ["O", "4c", 0.0969, 0.9142, 0.5193], ["O", "4c", 0.1083, 0.9613, 0.9603], ["O", "4c", 0.0985, 0.5712, 0.7418], ["O", "4c", 0.2412, 0.2691, 0.1312], ["O", "4c", 0.2438, 0.2598, 0.3741], ["O", "4c", 0.2402, 0.7652, 0.1317], ["O", "4c", 0.2466, 0.7592, 0.3769]], "relaxed_in": "r²SCAN", "before_relaxation": {"source": "a calculated one from the Materials Project", "space_group": "C2", "cell": {"a": 15.202, "b": 5.682, "c": 11.108, "beta": 90.09}, "sites": [["Bi", "4c", 0.16, 0, 0.2516], ["Bi", "4c", 0.165, 0.5619, 0.508], ["Bi", "4c", 0.1648, 0.5681, 0.9912], ["Bi", "4c", 0.1799, 0.0016, 0.7503], ["V", "2a", 0, 0.0544, 0], ["V", "2b", 0, 0.062, 0.5], ["V", "4c", 0.0059, 0.5039, 0.2467], ["O", "4c", 0.0249, 0.231, 0.1271], ["O", "4c", 0.0256, 0.2335, 0.372], ["O", "4c", 0.0449, 0.6788, 0.1298], ["O", "4c", 0.053, 0.6748, 0.3592], ["O", "4c", 0.1002, 0.9344, 0.5444], ["O", "4c", 0.1039, 0.9425, 0.9561], ["O", "4c", 0.1056, 0.5484, 0.7485], ["O", "4c", 0.2358, 0.2668, 0.1285], ["O", "4c", 0.2358, 0.2677, 0.3722], ["O", "4c", 0.241, 0.761, 0.1287], ["O", "4c", 0.2429, 0.764, 0.3746]]}}, "notes_on_the_results": {"notes": ["DFT reaches this structure both by itself and after a learned potential has taken the relaxation's first steps. No distortion of lower symmetry was looked for, except any that an order of spins or orbitals brings, so the crystal may be unstable against one.", "The crystal's relaxation moved far from the starting structure.", "Through its 9 O, Bi1 shares a face with 1 Bi, edges with 5 Bi and 4 V, and corners with 3 Bi. Through their 7 O, Bi2 and Bi4 each share faces with 2 Bi, edges with 4 Bi, and corners with 3 Bi and 3 V. Through its 7 O, Bi3 shares a face with 1 Bi, edges with 5 Bi and 1 V, and corners with 3 Bi and 2 V. Through its 6 O, V1 shares edges with 4 Bi, and corners with 2 Bi and 4 V (V–O–V 156 to 157°). Through its 4 O, V2 shares edges with 2 Bi, and corners with 4 Bi and 2 V (V–O–V 168°). Through its 5 O, V3 shares edges with 2 Bi, and corners with 5 Bi and 3 V (V–O–V 156 to 168°).", "Such an estimate is often off by about 10 meV per atom. The estimate rests on a structure that a learned potential relaxed, and DFT didn't.", "Another structure of this formula, one from the Materials Project in space group P2_1/c, lies 27 meV per atom below the crystal. That structure has a formation energy of −1.881 eV per atom and 14.4 Å³ per atom, and is listed with 34 atoms in its primitive cell. On its own mesh of k-points, that structure's gap is 2.7 eV in r²SCAN.", "No moments survive from a start with parallel spins.", "The band gap is indirect, from Γ to the zone-boundary point k = (1, 0, −0.5). The least direct gap lies at Γ. Here k is in the reciprocal axes of the conventional cell."]}, "run_times": {"relaxation_and_ground_state": ["The learned potential PET-OMat, first guess at the structure, which DFT may not use (34 atoms): 13 s on 4 vCPUs (Intel Xeon).", "r²SCAN single point, 3 runs (34 atoms): from 19 s (24 k-points, spin-polarised) to 33 s (96 k-points) on 16 vCPUs (Intel Xeon), summing to 79 s.", "r²SCAN single point (34 atoms, 16 k-points): 13 s on 4 vCPUs (AMD EPYC).", "r²SCAN relaxation, 2 runs (34 atoms): 29 s (16 k-points, 12 steps) and 36 s (24 k-points, 10 steps) on 16 vCPUs (Intel Xeon).", "r²SCAN single point with band energies, 3 runs (34 atoms, 24 k-points): from 17 s (bands at 10 k-points) to 49 s (bands at 57 k-points) on 16 vCPUs (Intel Xeon), summing to 93 s.", "r²SCAN+SOC single point with band energies (34 atoms, 16 k-points, bands at 10 k-points): 69 s on 16 vCPUs (Intel Xeon).", "Together these used 83 vCPU-minutes."]}}